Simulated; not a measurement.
{"formula": "YAgMgF6", "space_group": "P4_2nm", "property": "point defect", "of": {"defect": "Mg on Y's site"}, "method": {"name": "r²SCAN supercell at one k-point, searched from several starting structures in PBEsol, corrected for its size, and set against HSE06's band edges", "program": "VASP 6.6.1, with our DFT code for the band edges and the permittivity, and pydefect 0.10.1 for the correction"}, "notes": ["Charges from +1 to −1 were calculated, in a supercell of 72 atoms whose images lie 10.2 Å apart. There, at one mean-value k-point, away from Γ, VASP relaxed nine defect structures with PBEsol, and then, with r²SCAN, the best at each charge that the defect held. A relaxation stops, often at its first step in the second functional, once it is predicted to gain under 4 meV more in the first or 8 meV in the second, and that gain is counted. One that runs out of steps may have up to 50 meV left. The size correction (after Kumagai and Oba) uses a static permittivity of 6.0 to 7.1 by axis.", "Only the nearest neighbours are listed, so longer bonds may be left out.", "The remaining notes are on the crystal's structure and ground state.", "r²SCAN puts Cu's and Ag's filled d levels too high, so such a compound's gap is typically 1 to 2 eV too narrow, and can close."], "caution": "Some of these results are doubtful; see the notes after them.", "structure": {"cell": {"a": 5.111, "c": 10.054}, "sites": [["Ag", "2a", 0, 0, 0], ["Y", "2a", 0, 0, 0.3283], ["Mg", "2a", 0, 0, 0.6669], ["F", "4c", 0.1736, 0.1736, 0.5092], ["F", "4c", 0.2011, 0.2011, 0.8031], ["F", "4c", 0.2267, 0.2267, 0.1856]], "relaxed_in": "r²SCAN", "starting_structure": "a calculated one from the Alexandria database"}, "values": {"stable_charges": null, "transition_levels": null, "formation_energy_with_fermi_level_at_valence_band_top_eV": null, "formation_energy_with_fermi_level_in_mid_gap_eV": null}, "ground_state": {"method": "r²SCAN", "program": "our DFT code", "energy_above_hull_meV_per_atom": 92, "magnetic_order": "none"}, "notes_on_the_results": {"notes": ["The band edges are HSE06's, by our DFT code, 4.9 eV apart. Aligned by the mean electrostatic potential, HSE06's valence-band top lies 1.09 eV below r²SCAN's, and its conduction-band bottom 0.52 eV above r²SCAN's, whose gap is 3.31 eV with the supercell's settings. Unless it is said below, a deep level stays put while those edges move, so its depth changes by that edge's shift.", "The defect's levels aren't settled, since at a charge of +1 and 0 a run didn't finish or didn't settle.", "The study goes on without counting those runs of the defect, so none of the numbers below is settled. As the Fermi level rises through the gap, the defect's charge goes from 0 to −1. (0/−1) lies 2.42 eV above the valence-band top and 2.51 eV below the conduction-band bottom: its hole traps itself on a single Ag (one with 6 F neighbours). That comes from the closed shell's own orbital, counted from the band edge, which avoids the self-interaction that spreads such a carrier. This level moves with that edge, so HSE06's shift is no part of its depth.", "At a charge of −1, it has 6 F at 2.04 to 2.08 Å, where Y had 6 F at 2.17 to 2.21 Å. At a charge of 0 the defect has the trapped hole. 82% of its orbital is on one Ag. The Ag's 6 bonds to F, of 2.36 to 2.58 Å, shorten by between 0.01 and 0.35 Å.", "Formation energy, not settled: −1.09 eV with the Fermi level in mid-gap (−1.04 eV at the valence-band top and −3.55 eV at the conduction-band bottom), under the conditions of growth that favour the defect most, with chemical potentials, counted from the elements at 0 K, of −8.28 eV for Mg and −13.10 eV for Y, in equilibrium with solid MgF₂ from the Materials Project, solid YAgF₄ (structure by analogy) and solid AgF₂ from the Materials Project. Under the conditions that favour it least, it costs 0.59 eV more. Where the energy is below zero, the defect would form until it had moved the Fermi level. These energies put the crystal 92 meV per atom above its competing phases of other formulas, so it is taken as level with them, which narrows the chemical potentials' range or fixes them.", "At a charge of 0 the defect can capture an electron from the conduction-band bottom, which frees 2.51 eV. Its luminescence isn't settled, since its levels aren't, so these numbers are only for information. The atoms then move, by 3.2 amu^½ Å in mass-weighted distance, and give 1.69 eV to phonons, so the emission peaks at 0.82 eV. Of that relaxation, 0.49 eV is the correction for the cell's size, mostly for the ions' polarisation beyond it. The motion and its forces are only those within the cell. By the forces that set off that motion, the phonons' mean energy is 51 meV, and so the Huang–Rhys factor is 33. That makes the band 0.69 eV wide at half its height in the cold, and 0.80 eV at 300 K. The two states' parabolas cross 0.10 eV up, which is the classical barrier to capture without light. Any error in HSE06's gap passes into these energies.", "At a charge of +1 at least one starting structure didn't settle, or rearranged the whole cell, and is left out.", "These further numbers aren't settled. A state at a charge of +1 isn't counted, since this method can't put a further, loosely held hole on the same footing as the trapped first one. If it is counted, then by r²SCAN's own states, at +1 and −1, without the trapped one, (+1/−1) lies 0.96 eV above the valence-band top."], "on_the_method": {"known_error": "This sort of defect wasn't checked systematically, but donors' levels deeper than 0.1 eV were 0.4 eV from measured ones on average, and anion vacancies' 0.6 eV; formation energies were 0.5 eV off for Schottky and Frenkel pairs, nearly all in halides, and a like calculation of neutral oxygen vacancies was 0.8 eV off."}}, "run_times": {"this_property": ["Our DFT code, r²SCAN single point (18 atoms, 75 k-points): 9 s on 4 vCPUs (Intel Xeon).", "Our DFT code, HSE06 single point with band energies (18 atoms, 18 k-points, bands at 1 k-point): 32 s on 16 vCPUs (AMD EPYC).", "Our DFT code, r²SCAN single point with band energies (18 atoms, 64 k-points, bands at 4 k-points): 12 s on 4 vCPUs (Intel Xeon).", "Our DFT code, r²SCAN DFPT Γ-point phonons, permittivity and Born charges with their ground state (18 atoms, 75 k-points, further k-points of its own for the field's response): 54 s on 16 vCPUs (AMD EPYC).", "pydefect, finite-size charge corrections, 16 runs: 2 to 4 s each on 4 vCPUs, summing to 48 s.", "Its runs, timed or not, include those on the perfect crystal, and any on an element, but not those behind its hull of competing phases."]}}